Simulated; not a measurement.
{"formula": "ScRu3B4", "space_group": "Cmcm", "property": "Mössbauer parameters", "of": {"nucleus": "99Ru"}, "method": {"name": "r²SCAN", "program": "dft", "known_error": "In our tests its isomer shifts missed 11 measured ones by 0.06 mm/s on average, of a range of 1.9."}, "notes": ["The parameters are for atoms at rest. Velocities are for the γ ray of 89.4 keV. The coupling is eQVzz, for the excited level's tabulated quadrupole moment Q of +231 mb (Stone, IAEA, INDC(NDS)-0833, 2021). A site's number counts its element's sites in the structure's order.", "The isomer shift is against Ru metal, from the density at the nucleus by a straight line that is fitted to the measured shifts of 11 sites. Four of those are complex ions, which we calculated in salts of our own choice. We haven't compared this nucleus's calculated couplings with measured ones.", "Where the asymmetry is near 1, the signs and Vzz's axis say little."], "structure": {"cell": {"a": 2.933, "b": 11.729, "c": 9.742}, "sites": [["Sc", "4a", 0, 0, 0], ["Ru", "4c", 0, 0.4891, 0.25], ["Ru", "8f", 0, 0.2986, 0.6083], ["B", "4c", 0, 0.1299, 0.25], ["B", "4c", 0, 0.8513, 0.25], ["B", "8f", 0, 0.3419, 0.1104]], "relaxed_in": "r²SCAN", "starting_structure": "a guess, made by putting other elements into another crystal's structure, and relaxing or resizing it with learned potentials"}, "values": {"sites": {"Ru1": {"isomer_shift_mm_per_s": -0.09, "quadrupole_coupling_mm_per_s": -0.52, "Vzz_1e21_V_per_m2": -6.76, "asymmetry": 0.83, "Vzz_axis": "along c"}, "Ru2": {"isomer_shift_mm_per_s": -0.17, "quadrupole_coupling_mm_per_s": -0.64, "Vzz_1e21_V_per_m2": -8.29, "asymmetry": 0.72, "Vzz_axis": "towards a neighbouring B"}}, "mean_isomer_shift_mm_per_s": -0.15}, "ground_state": {"method": "r²SCAN", "program": "dft", "energy_above_hull_meV_per_atom": 53, "magnetic_order": "none"}, "notes_on_the_results": {"notes": ["By Löwdin's projections, Ru1's d orbitals hold 7.21 electrons, and dxy + dx²−y² − (dxz + dyz)/2 − dz² is −0.37, with z along the axis of Vzz; Ru2's d orbitals hold 7.14 electrons, and dxy + dx²−y² − (dxz + dyz)/2 − dz² is −0.09, with z along the axis of Vzz. These counts move charge from anions to cations, so they compare only between sites with like neighbours, and to about 0.03 electron. A positive imbalance makes Vzz more positive, but uneven p orbitals, which aren't counted, often outweigh it."]}, "run_times": {"this_property": ["r²SCAN single point with electric field gradients, 2 runs (16 atoms): 10 s (640 k-points) and 16 s (1,500 k-points) on 16 vCPUs (AMD EPYC).", "r²SCAN single point (16 atoms, 640 k-points): 11 s on 16 vCPUs (AMD EPYC).", "Together these used 9.9 vCPU-minutes."]}}